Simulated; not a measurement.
{"formula": "TlCuPaTe4", "space_group": "P2_1/m", "property": "plasma frequency and Fermi velocity", "method": {"name": "r²SCAN+rVV10", "program": "The DFT code and BoltzTraP2 26.3.1", "known_error": "In our tests on 28 metals, its plasma frequencies missed the measured ones by 13% in the median and were mostly too high, most of all in the magnets Fe and FeSn, at 1.7 and 2.6 times the measured."}, "notes": ["BoltzTraP2 interpolated the bands from 1048 irreducible k-points. The sums over the Fermi surface are at 300 K, without spin–orbit coupling. The plasma frequency is Drude's, unscreened. All electrons are taken to have one mean free path λ, which isn't calculated. Correlations that make electrons heavier are left out.", "In reality an actinide's 5f bands are much changed by spin–orbit coupling and by correlation, which are left out, so these figures are only a rough guide wherever those bands reach the Fermi level.", "The remaining notes are on the crystal's structure and ground state.", "Few compounds of Pa have been made, so a missing competing phase is likelier than usual.", "DFT can miss strong correlation in the 5f bands of protactinium, so the real states at the Fermi level may be quite different."], "caution": "Some of these results are doubtful; see the notes after them.", "values": {"plasma_frequency_eV": 2.04, "rms_fermi_velocity_1e5_m_per_s": 5.14, "resistivity_times_mean_free_path_1e-16_ohm_m2": 64.3, "lowest_plasma_frequency_eV": 0.12, "highest_plasma_frequency_eV": 3.53, "resistivity_times_mean_free_path_along_best_axis_1e-16_ohm_m2": 21.6, "resistivity_times_mean_free_path_along_worst_axis_1e-16_ohm_m2": null}, "structure": {"cell": {"a": 7.354, "b": 6.255, "c": 9.569, "beta": 108.9}, "sites": [["Tl", "2e", 0.2379, 0.25, 0.0529], ["Cu", "2e", 0.7262, 0.25, 0.6706], ["Pa", "2e", 0.2731, 0.25, 0.5636], ["Te", "2e", 0.5629, 0.25, 0.8657], ["Te", "2e", 0.5638, 0.25, 0.3946], ["Te", "4f", 0.0174, 0.5056, 0.712]], "relaxed_in": "r²SCAN+rVV10", "starting_structure": "a calculated one from the Alexandria database"}, "ground_state": {"method": "r²SCAN+rVV10", "program": "dft", "energy_above_hull_meV_per_atom": 0, "magnetic_order": "none"}, "notes_on_the_results": {"notes": ["The plasma frequency is 3.53 eV along b, 0.20 at 6° from a and 0.12 at 6° from the normal to the ab plane, with a root mean square of 2.04. On their own k-mesh, these sums have 0.18 states per eV and atom at the Fermi level.", "The resistivity times λ is 21.6 × 10⁻¹⁶ Ω m² along b, 4700 at 6° from a and 14000 at 6° from the normal to the ab plane, with a harmonic mean of 64.3. A product of over 999 isn't given as a value, since it is only rough, and the k-mesh's noise can make it far too low.", "A plasma frequency under 0.2 eV may be mostly the k-mesh's noise.", "Its free electrons move almost only along one direction. Such a metal often opens a gap by a Peierls distortion, which needs a larger cell or less symmetry than the relaxation allows.", "The remaining notes are on the crystal's structure and ground state.", "Spin–orbit coupling takes the ground state's density of states at the Fermi level from 0.19 to 0.29 per eV per atom."]}, "run_times": {"this_property": ["r²SCAN+rVV10 single point with band energies, 7 runs (14 atoms, 120 k-points): from 13 s (bands at 63 k-points) to 2.6 min (bands at 1,048 k-points) on 16 vCPUs, summing to 7.3 min.", "BoltzTraP2, band interpolation and Boltzmann transport, 4 runs (14 atoms, 7 bands): from 4 s (63 irreducible k-points) to 8 s (1,048 irreducible k-points) on 4 vCPUs (Intel Xeon), summing to 23 s.", "Together these used 2.0 vCPU-hours."]}}